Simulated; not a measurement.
{"formula": "BaNpTcO6", "space_group": "P312", "property": "Bader charges", "method": {"name": "r²SCAN+U (U = 1 eV on Np), with Bader's analysis of the density", "program": "our DFT code", "known_error": "In our tests on over 100 crystals, our DFT code's and VASP's mean charges of an element differed by 0.01 e in the median, and by about 0.3 e at most, in perchlorates, where our DFT code's match a calculation with all the electrons."}, "notes": ["A Bader charge is not an oxidation state: in a salt it's usually smaller, and in an alloy it also counts how the atoms share the space.", "Our own script averages the atoms' charges, and gives any maximum of the density on a bond between two like atoms of a non-metal or metalloid to those atoms.", "The values leave out spin–orbit coupling.", "The remaining notes are on the crystal's structure and ground state.", "The ground state's moments on neptunium are the spins alone, without the orbital moments that spin–orbit coupling brings. The real moments on neptunium, and their order, may be quite different, or they may vanish.", "With spin–orbit coupling a gap in r²SCAN+U is usually too narrow, so it needn't be nearer the real one than the gap without.", "r²SCAN+U can choose the wrong magnetic order, or give one to a crystal that really has none."], "caution": "The crystal's structure or ground state is in some doubt; see the notes after the results.", "structure": {"cell": {"a": 5.443, "c": 5.774}, "sites": [["Ba", "1a", 0, 0, 0], ["Np", "1d", "1/3", "2/3", 0.5], ["Tc", "1f", "2/3", "1/3", 0.5], ["O", "6l", 0.3759, 0.0101, 0.3087]], "relaxed_in": "r²SCAN+U (U = 1 eV on Np)", "starting_structure": "a calculated one from the Alexandria database"}, "values": {"mean_charges_e": {"Ba": 1.7, "Np": 2.77, "Tc": 2.13, "O": -1.1}, "mean_basin_volumes_Å3": {"Ba": 26.2, "Np": 14.5, "Tc": 10.7, "O": 16.0}}, "ground_state": {"method": "r²SCAN+U", "program": "our DFT code", "energy_above_hull_meV_per_atom": 104, "magnetic_order": "antiferromagnetic", "kind_of_order_is_decided_in_this_method": false}, "notes_on_the_results": {"notes": ["The remaining notes are on the crystal's structure and ground state.", "The magnetic order is undecided, since the lowest states are too close to rank with confidence.", "The gap depends on the order: in r²SCAN+U and on the same k-points, another state, with a net moment of 4.0 μB per formula unit, has a gap that is 0.07 eV narrower.", "The crystal has moments on Tc, which has no U, and in our tests on such compounds the gap in r²SCAN+U was typically a third of HSE06's."]}, "run_times": {"this_property": ["Our DFT code, r²SCAN+U single point with Bader charges (18 atoms, 196 k-points, spin-polarised): 32 s on 16 vCPUs (Intel Xeon)."]}}